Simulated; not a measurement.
{"formula": "MgGa2SnAs4", "space_group": "I-42m", "property": "Seebeck coefficient against doping and temperature", "of": {"carriers": "electrons"}, "method": {"name": "Boltzmann equation at a constant relaxation time, on HSE06's bands with spin–orbit coupling, as our own script fitted them to its levels and r²SCAN's", "program": "The DFT code and BoltzTraP2 26.3.1", "known_error": "In our tests on 16 doped crystals with gaps under 1 eV in r²SCAN, it missed 66 measured coefficients by 20 μV/K in the median, and nine in ten by under 70."}, "notes": ["BoltzTraP2 interpolated the bands from 141 k-points that symmetry leaves distinct, and misses further points near the edges by about 1 meV.", "Each mass is that of one parabolic band with as many electrons and the same conductivity or Seebeck coefficient.", "The values without an axis are for grains of all orientations side by side.", "While one sign of carrier conducts, the coefficient depends on how the relaxation time changes with energy, and not on its length. The second set of values has scattering in proportion to the density of states, which in doped crystals missed measurements by more, nearly always falling short, and sometimes had the wrong sign.", "Doping only moves the Fermi level in the static crystal's bands, which is crude at 10²¹ per cm³. Phonon drag and polarons are left out, and whether the crystal can be so doped or so heated isn't calculated.", "The remaining notes are on the crystal's structure and ground state.", "With spin–orbit coupling a gap in r²SCAN+rVV10 is usually too narrow, so it needn't be nearer the real one than the gap without."], "caution": "Some of these results are doubtful; see the notes after them.", "values": {"net_doping_per_cm3": [1e+18, 1e+19, 1e+20, 1e+21], "seebeck_coefficient_microvolt_per_K": {"300 K": [-177, -56, -48, null], "600 K": [-270, -121, -91, null], "900 K": [-356, -197, -133, null]}, "seebeck_coefficient_with_scattering_by_density_of_states_microvolt_per_K": {"300 K": [-127, -22, -2, null], "600 K": [-204, -47, 20, null], "900 K": [-259, -84, 20, null]}, "seebeck_coefficient_by_axis_microvolt_per_K": {"a": {"300 K": [-177, -56, -50, null], "600 K": [-270, -122, -95, null], "900 K": [-358, -200, -138, null]}, "c": {"300 K": [-176, -55, -44, null], "600 K": [-269, -119, -84, null], "900 K": [-352, -191, -121, null]}}, "conductivity_over_relaxation_time_1e18_per_ohm_m_s": {"300 K": [0.33, 2.7, 15, null], "600 K": [0.29, 2.5, 15, null], "900 K": [0.24, 2.1, 14, null]}, "conductivity_over_relaxation_time_by_axis_1e18_per_ohm_m_s": {"a": {"300 K": [0.33, 2.7, 16, null], "600 K": [0.29, 2.5, 15, null], "900 K": [0.25, 2.2, 15, null]}, "c": {"300 K": [0.32, 2.6, 14, null], "600 K": [0.28, 2.4, 13, null], "900 K": [0.24, 2.0, 12, null]}}, "undoped_seebeck_coefficient_microvolt_per_K": {"600 K": -667, "900 K": -429}, "undoped_seebeck_coefficient_with_scattering_by_density_of_states_microvolt_per_K": {"600 K": -921, "900 K": -606}, "undoped_seebeck_coefficient_by_axis_microvolt_per_K": {"a": {"600 K": -666, "900 K": -431}, "c": {"600 K": -668, "900 K": -424}}, "undoped_conductivity_over_relaxation_time_1e18_per_ohm_m_s": {"600 K": 6.6e-05, "900 K": 0.0046}, "undoped_conductivity_over_relaxation_time_by_axis_1e18_per_ohm_m_s": {"a": {"600 K": 6.7e-05, "900 K": 0.0046}, "c": {"600 K": 6.4e-05, "900 K": 0.0044}}, "undoped_carriers_of_each_sign_per_cm3": {"600 K": 190000000000000.0, "900 K": 1.5e+16}, "fermi_level_above_the_conduction_band_bottom_eV": {"300 K": [0.03, 0.19, 0.45, null], "600 K": [-0.02, 0.16, 0.43, null], "900 K": [-0.1, 0.11, 0.4, null]}, "conductivity_mass_in_electron_masses": {"300 K": [0.086, 0.11, 0.19, null], "600 K": [0.097, 0.11, 0.19, null], "900 K": [0.12, 0.13, 0.2, null]}, "seebeck_mass_in_electron_masses": {"300 K": [0.078, 0.087, 0.35, null], "600 K": [0.086, 0.11, 0.35, null], "900 K": [0.11, 0.14, 0.37, null]}, "highest_power_factor_over_relaxation_time_1e10_W_per_m_K2_s": {"300 K": 3.7, "600 K": 14, "900 K": 31}, "doping_at_that_power_factor_per_cm3": {"300 K": 1e+20, "600 K": 2e+20, "900 K": 2e+20}, "seebeck_coefficient_at_that_power_factor_microvolt_per_K": {"300 K": -43, "600 K": -81, "900 K": -116}, "with_a_coefficient_of_at_least_100_microvolt_per_K": {"highest_power_factor_over_relaxation_time_1e10_W_per_m_K2_s": {"300 K": 1.1, "600 K": 8.4}, "doping_at_that_power_factor_per_cm3": {"300 K": 2e+18, "600 K": 5e+19}, "seebeck_coefficient_at_that_power_factor_microvolt_per_K": {"300 K": -132, "600 K": -100}}, "gap_of_these_bands_eV": 1.1}, "structure": {"cell": {"a": 5.819, "c": 11.735}, "sites": [["Mg", "2a", 0, 0, 0], ["Ga", "4d", 0, 0.5, 0.25], ["Sn", "2b", 0, 0, 0.5], ["As", "8i", 0.2471, 0.2471, 0.1333]], "relaxed_in": "r²SCAN+rVV10", "starting_structure": "a calculated one from the Alexandria database"}, "ground_state": {"method": "r²SCAN+rVV10", "program": "dft", "energy_above_hull_meV_per_atom": 24, "magnetic_order": "none"}, "notes_on_the_results": {"notes": ["The bands are r²SCAN's, corrected by a fit to HSE06's own levels at 43 k-points. Near the edges the fit misses a point that is left out of it by about 1 meV, on average.", "The bands have a gap of 1.10 eV, against a gap of 0.74 eV in r²SCAN with spin–orbit coupling.", "Within 0.3 eV of their bottom, the conduction bands have minima at Γ (one valley).", "The undoped values hang on the gap, and the coefficient above all on the assumption that electrons and holes have the same relaxation time. At 600 and 900 K they hold only for a perfect crystal, since a real one's defects can outnumber so few carriers. At 600 K the coefficient can be tens of μV/K off, since the sums count no state over 18 kT from the Fermi level. At 300 K the gap is too wide for the sums to give them.", "A null Seebeck coefficient at one doping is where the Fermi level would lie over 0.5 eV beyond the gap, which wasn't calculated.", "The highest power factor is sought among the dopings of 10¹⁷ to 10²¹ per cm³ that give the coefficient the carriers' own sign, and leave the Fermi level within 0.5 eV of the gap. At 300, 600 and 900 K it is still rising at one of those limits. At 300 and 600 K its coefficient is under 100 μV/K in size, so the carriers' own conduction of heat would leave a poor thermoelectric.", "The remaining notes are on the crystal's structure and ground state.", "At its size, the gap in r²SCAN+rVV10 is typically 20 to 40% too narrow, by our tests, and can be under half the real one."]}, "run_times": {"this_property": ["r²SCAN single point, 2 runs (8 atoms): 5 s (75 k-points) and 13 s (200 k-points) on 4 vCPUs (Intel Xeon).", "r²SCAN single point with band energies, 2 runs (8 atoms, 147 k-points): 10 s (bands at 3 k-points) and 12 s (bands at 70 k-points) on 4 vCPUs.", "r²SCAN+SOC single point with band energies, 5 runs (8 atoms, 5×5×5 k-mesh): from 10 s (bands at 5 k-points) to 38 s (bands at 78 k-points) on 16 vCPUs (AMD EPYC), summing to 1.9 min.", "Gaussian-process model of a hybrid's correction to the bands, 3 runs: 1 s each on 4 vCPUs (Intel Xeon), summing to 3 s.", "HSE06+SOC single point with band energies, 2 runs (8 atoms, 16 k-points, light settings): 3.0 min (bands at 17 k-points) and 3.5 min (bands at 21 k-points) on 16 vCPUs (AMD EPYC).", "BoltzTraP2, band interpolation and Boltzmann transport (8 atoms, 12 bands, 141 irreducible k-points): 8 s on 4 vCPUs (Intel Xeon).", "BoltzTraP2, band interpolation and search for valleys (8 atoms, 12 bands, 141 irreducible k-points): 8 s on 4 vCPUs (Intel Xeon).", "Together these used 2.3 vCPU-hours."]}}